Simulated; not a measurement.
{"formula": "K2CdBr3Cl", "space_group": "Immm", "property": "effective masses", "method": {"name": "r²SCAN+rVV10 without spin–orbit coupling or phonons, as the bare bands' conductivity masses, averaged over each edge's carriers at 300 K", "program": "The DFT code and BoltzTraP2 26.3.1", "known_error": "In our tests against HSE06 with spin–orbit coupling, r²SCAN's mean masses were 8% off for the electrons of 12 semiconductors and 13% off for the holes of nine, which were mostly too light."}, "notes": ["A carrier's mass is the harmonic mean over directions.", "The distance to the next band is the least at one k-point, among the states within 0.1 eV of the edge.", "Coordinates of k are in the reciprocal axes of the conventional cell.", "The remaining notes are on the crystal's structure and ground state.", "The gap of a halide in r²SCAN+rVV10 is typically 25 to 35% too narrow, by our tests."], "structure": {"cell": {"a": 5.177, "b": 5.404, "c": 16.321}, "sites": [["K", "4i", 0, 0, 0.364], ["Cd", "2a", 0, 0, 0], ["Br", "2d", 0.5, 0, 0.5], ["Br", "4i", 0, 0, 0.1674], ["Cl", "2b", 0, 0.5, 0.5]], "relaxed_in": "r²SCAN+rVV10", "starting_structure": "a calculated one from the Alexandria database"}, "values": {"electron_mass_mₑ": 0.48, "electron_masses_by_direction_mₑ": {"along b": 0.37, "along a": 0.41, "along c": 0.89}, "electron_density_of_states_mass_mₑ": 0.49, "effective_density_of_conduction_states_at_300_K_per_cm3": 8.6e+18, "conduction_bottom_at": "Γ", "distance_to_the_next_conduction_band_eV": 2.03, "hole_mass_mₑ": 2.1, "hole_masses_by_direction_mₑ": {"along b": 1.1, "along c": 2.6, "along a": 13}, "hole_density_of_states_mass_mₑ": 6.3, "effective_density_of_valence_states_at_300_K_per_cm3": 4e+20, "valence_top_at": "zone-boundary point k = (0, 0.5, 0.5)", "distance_to_the_next_valence_band_eV": 0.0}, "ground_state": {"method": "r²SCAN+rVV10", "program": "dft", "energy_above_hull_meV_per_atom": 48, "magnetic_order": "none"}, "run_times": {"this_property": ["r²SCAN+rVV10 single point with band energies, 2 runs (7 atoms, 36 k-points): 12 s (bands at 55 k-points) and 18 s (bands at 48 k-points) on 4 vCPUs (Intel Xeon).", "r²SCAN+rVV10 single point with band energies, 4 runs (7 atoms, 36 k-points): from 4 s to 13 s (both of those: bands at 320 k-points) on 16 vCPUs, summing to 33 s.", "BoltzTraP2, band interpolation and Boltzmann transport (7 atoms, 5 bands, 602 irreducible k-points): 16 s on 4 vCPUs (AMD EPYC).", "Together these used 12 vCPU-minutes."]}}